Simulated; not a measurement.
{"formula": "BaAgIn2", "space_group": "R-3m", "property": "plasma frequency and Fermi velocity", "method": {"name": "r²SCAN", "program": "The DFT code and BoltzTraP2 26.3.1", "known_error": "In our tests on 28 metals, its plasma frequencies missed the measured ones by 13% in the median and were mostly too high, most of all in the magnets Fe and FeSn, at 1.7 and 2.6 times the measured."}, "notes": ["BoltzTraP2 interpolated the bands from 196 irreducible k-points. The sums over the Fermi surface are at 300 K, without spin–orbit coupling. The plasma frequency is Drude's, unscreened. All electrons are taken to have one mean free path λ, which isn't calculated. Correlations that make electrons heavier are left out."], "structure": {"cell": {"a": 4.763, "c": 19.007}, "sites": [["Ba", "3a", 0, 0, 0], ["Ag", "3b", 0, 0, 0.5], ["In", "6c", 0, 0, 0.2089]], "relaxed_in": "r²SCAN", "starting_structure": "a calculated one from the Alexandria database"}, "values": {"plasma_frequency_eV": 4.11, "rms_fermi_velocity_1e5_m_per_s": 5.63, "resistivity_times_mean_free_path_1e-16_ohm_m2": 19.7, "lowest_plasma_frequency_eV": 2.28, "highest_plasma_frequency_eV": 4.77, "resistivity_times_mean_free_path_along_best_axis_1e-16_ohm_m2": 15.4, "resistivity_times_mean_free_path_along_worst_axis_1e-16_ohm_m2": 44.8}, "ground_state": {"method": "r²SCAN", "program": "dft", "energy_above_hull_meV_per_atom": 87, "magnetic_order": "none"}, "notes_on_the_results": {"notes": ["The plasma frequency is 4.77 eV in the ab plane and 2.28 along c, with a root mean square of 4.11. On their own k-mesh, these sums have 0.63 states per eV and atom at the Fermi level.", "The resistivity times λ is 15.4 × 10⁻¹⁶ Ω m² in the ab plane and 44.8 along c, with a harmonic mean of 19.7.", "The remaining notes are on the crystal's structure and ground state.", "Another structure of this formula, one from Alexandria in space group P2_1/m, lies 40 meV per atom below the crystal."]}, "run_times": {"this_property": ["r²SCAN single point with band energies, 3 runs (4 atoms, 320 k-points): from 16 s (bands at 72 k-points) to 31 s (bands at 196 k-points) on 4 vCPUs (Intel Xeon), summing to 72 s.", "BoltzTraP2, band interpolation and Boltzmann transport, 2 runs (4 atoms, 4 bands): 7 s (72 irreducible k-points) and 9 s (196 irreducible k-points) on 4 vCPUs (AMD EPYC).", "Together these used 5.9 vCPU-minutes."]}}